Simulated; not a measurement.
{"material": "amorphous Ti₆₁Pb₃₉ oxide", "nominal_atomic_percent": {"O": 61.69, "Pb": 14.94, "Ti": 23.37}, "how_its_cells_were_made": "The learned potential PET-MAD-S 1.6 cooled 6 melts of about 100 atoms (starting temperature 3100 to 3900 K) at 69 to 85 K/ps, with its pressure corrected to DFT's, to 45% of their starting temperature, and then to 300 K in a few ps. VASP, in r²SCAN+rVV10 without spin, then relaxed each glass's atoms and volume at 0 K. Springs kept the hot anions from pairing. So fast a quench leaves more disorder than a real glass has, and the composition may really crystallise or unmix.", "cell": "Number 5 of 6. One cell's values scatter about the glass's.", "atoms_in_the_cell": {"O": 61, "Pb": 15, "Ti": 23}, "structure": {"method": "A learned potential's quench, last relaxed in r²SCAN+rVV10 by our DFT code.", "cubic_cell_side_angstrom": 11.2, "positions_angstrom": {"O": [[9.88, 3.08, 1.91], [11.14, 8.01, 4.56], [7.13, 3.53, 3.78], [9.87, 9.84, 2.95], [1.67, 7.16, 8.03], [4.42, 10.84, 11.19], [9.95, 4.78, 4.07], [6.63, 4.28, 7.92], [2.77, 1.04, 2.35], [1.84, 0.67, 7.77], [5.66, 6.67, 6.39], [1.17, 9.63, 6.02], [8.29, 5.54, 6.26], [3.26, 3.41, 9.3], [3.89, 3.4, 3.1], [10.54, 8.19, 7.36], [4.07, 10.13, 6.63], [6.63, 8.34, 3.42], [9.22, 9.81, 5.55], [6.07, 3.2, 10.49], [2.47, 0.9, 4.99], [10.93, 1.24, 9.91], [10.05, 10.18, 0.13], [7.94, 10.11, 9.76], [10.99, 0.65, 4.79], [5.76, 1.46, 2.5], [6.35, 7.04, 9.14], [4.62, 9.99, 2.35], [9.54, 7.67, 10.41], [4.94, 4.13, 5.26], [5.01, 7.92, 0.63], [1.12, 2.91, 3.21], [7.92, 5.42, 10.81], [10.28, 5.68, 1.36], [1.77, 10.04, 0.57], [7.5, 10.18, 1.33], [8.85, 1.38, 0.26], [3.12, 4.64, 0.9], [2.64, 7.5, 1.17], [8.34, 1.76, 8.86], [7.43, 7.79, 0.75], [5.58, 1.57, 8.26], [1.26, 5.52, 2.64], [0.66, 6.28, 10.56], [7.13, 10.26, 7.12], [0.04, 5.92, 6.28], [10.21, 3.9, 10.55], [8.16, 7.67, 7.43], [2.61, 7.26, 5.56], [9.91, 10.74, 8.17], [3.18, 8.92, 9.72], [0.08, 8.13, 1.66], [1.24, 2.75, 0.48], [5.93, 5.57, 1.48], [1.16, 10.24, 3.29], [5.48, 1.51, 5.34], [3.93, 2.26, 0.56], [4.05, 6.35, 3.22], [9.95, 5.63, 8.7], [11.16, 0.77, 1.87], [4.68, 5.69, 10.52]], "Pb": [[5.95, 10.47, 5.21], [2.27, 1.09, 10.19], [6.23, 6.03, 4.17], [0.46, 8.62, 9.46], [2.75, 4.97, 4.59], [1.1, 5.03, 8.71], [3.88, 7.76, 7.71], [10.89, 1.39, 7.4], [8.68, 3.51, 5.39], [4.08, 2.63, 6.88], [5.67, 10.52, 8.86], [8.64, 0.6, 2.49], [2.92, 8.56, 3.57], [9.46, 7.42, 3.08], [7.43, 3.62, 1.25]], "Ti": [[8.8, 9.49, 7.25], [10.63, 2.41, 0.27], [6.79, 2.76, 8.87], [4.15, 6.16, 1.36], [5.46, 2.78, 4.04], [0.21, 10.15, 1.56], [6.87, 6.18, 7.52], [6.39, 6.53, 10.89], [10.82, 9.89, 4.58], [3.45, 9.19, 0.19], [2.64, 2.96, 1.84], [4.26, 3.85, 10.66], [6.23, 8.95, 1.85], [2.43, 10.91, 6.35], [10.93, 4.32, 2.72], [0.92, 7.57, 6.21], [1.15, 1.01, 3.58], [9.69, 6.49, 7.16], [4.43, 0.58, 1.66], [0.94, 6.63, 1.18], [9.2, 0.46, 9.9], [8.56, 9.09, 11.13], [9.74, 5.74, 10.67]]}}, "density": {"method": "The volume that VASP's r²SCAN+rVV10 gave after the learned potential's quench.", "known_error": "It was 4% from the measured density (root mean square) in 45 oxide glasses and dense films.", "g_per_cm3": 6.13}, "thermal_conductivity": {"method": "Calculated by the harmonic theory of Allen and Feldman, in r²SCAN+rVV10 without spin, by our plane-wave PAW DFT code. That relaxed the cell's atoms again at its volume, to 0.003 eV/Å, and found its force constants by perturbation theory, at 500 eV and Γ. They were interpolated to 4×4×4 wavevectors, with the long-ranged forces of the Born charges. A mode's diffusivity sums its couplings to the others by the heat flux, and we gave that sum's delta function a Gaussian's standard deviation of 1 meV, which is four spacings of the lower half of the modes. The modes have Bose–Einstein statistics, and the structure is frozen at every temperature. Anharmonicity, the long free paths of sound waves, any electrons' heat and a film's interfaces are left out.", "known_error": "It usually reads low, and it failed its check on films. For about 55 bulk oxide glasses at room temperature, it gave a median 0.8 of the measured value, and 0.65 to 1.1 for eight in ten. About a quarter of those were measured as diffusivities, which we multiplied by our own heat capacities. For 19 oxide and nitride films the median was 0.8 too, but that range was 0.5 to 1.6, and it predicted the changes between one laboratory's films no better than assuming none. In–Zn and In–Ga–Zn oxides read 0.45 to 0.75, and no oxide of Hf or Zr could be checked. Other temperatures are nearly unchecked, and the cold values can be much lower still, as Si₃N₄'s was at 100 K.", "cautions": ["Some of these results are doubtful; see the notes after them."], "at_300_k_w_per_m_k": 0.711, "along_x_y_and_z_at_300_k_w_per_m_k": [0.686, 0.814, 0.633], "by_temperature_w_per_m_k": {"100 K": 0.338, "150 K": 0.48, "200 K": 0.584, "250 K": 0.658, "300 K": 0.711, "400 K": 0.777, "500 K": 0.814, "600 K": 0.835}, "notes_on_the_results": {"cautions": ["In this cell, some interpolated modes away from Γ are imaginary, and are left out."]}}, "dielectric_response": {"method": "Perturbation theory in r²SCAN+rVV10 by our DFT code, on a shifted 2×2×2 mesh, with the ions' part from the harmonic modes at Γ. One soft mode can dominate that part in a cell.", "known_error": "These weren't themselves checked against measurements. In 356 oxide cells both constants were a median 2% above those of a method in VASP, whose static constant erred by about 25% against measured oxides. That one was 1.6 to 1.8 times too high for five of nine films with much La or Zr, and only 0.4 to 0.6 of the four highest measured constants, those of Nb₂O₅, SrTa₂O₆, LaLuO₃ and a bismuth borate.", "electronic_dielectric_constant": 5.3, "static_dielectric_constant": 31.5, "mean_born_charges_e": {"O": -2.68, "Pb": 3.32, "Ti": 4.94}}, "run_times": ["r²SCAN+rVV10 relaxation, perturbation theory with a field and Allen–Feldman sums in our DFT code (99 atoms): 636 s on 16 vCPUs (AMD EPYC)."]}